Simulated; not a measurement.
{"formula": "BaY2CuO5", "space_group": "Pnma", "property": "effective masses", "method": {"name": "r²SCAN without spin–orbit coupling or phonons, as the bare bands' conductivity masses, averaged over each edge's carriers at 300 K", "program": "The DFT code and BoltzTraP2 26.3.1", "known_error": "We have no test on magnets or on bands as narrow as its electrons' and holes', whose masses depend strongly on the functional, and whose real carriers often hop as small polarons."}, "notes": ["A carrier's mass is the harmonic mean over directions.", "The distance to the next band is the least at one k-point, among the states within 0.1 eV of the edge.", "The masses are averaged over magnetic domains.", "The moments are held in their order, which a real crystal may have lost at 300 K. Another order, even of nearly the same energy, can halve or double a heavy mass.", "Values are capped at 50 mₑ. A heavier mass is only rough, and the interpolation's noise can make it far too light.", "The remaining notes are on the crystal's structure and ground state.", "r²SCAN can choose the wrong magnetic order, or give one to a crystal that really has none."], "caution": "Some of these results are doubtful; see the notes after them.", "values": {"electron_mass_mₑ": 19, "electron_masses_by_direction_mₑ": {"along b": 9.8, "along a": 18, "along c": "over 50"}, "electron_density_of_states_mass_mₑ": 13, "effective_density_of_conduction_states_at_300_K_per_cm3": 1.2e+21, "distance_to_the_next_conduction_band_of_its_spin_eV": 0.0, "hole_mass_mₑ": 20, "hole_masses_by_direction_mₑ": {"along a": 12, "along b": 22, "along c": 39}, "hole_density_of_states_mass_mₑ": 15, "effective_density_of_valence_states_at_300_K_per_cm3": 1.5e+21, "distance_to_the_next_valence_band_of_its_spin_eV": 0.0}, "structure": {"cell": {"a": 12.16, "b": 5.661, "c": 7.154}, "sites": [["Ba", "4c", 0.095, 0.25, 0.0687], ["Y", "4c", 0.2123, 0.25, 0.6146], ["Y", "4c", 0.4258, 0.25, 0.8962], ["Cu", "4c", 0.3394, 0.25, 0.2834], ["O", "4c", 0.3999, 0.25, 0.5816], ["O", "8d", 0.0677, 0.5073, 0.6646], ["O", "8d", 0.228, 0.005, 0.3549]], "relaxed_in": "r²SCAN", "starting_structure": "a measured one from the Crystallography Open Database"}, "ground_state": {"method": "r²SCAN", "program": "dft", "energy_above_hull_meV_per_atom": 0, "magnetic_order": "antiferromagnetic"}, "notes_on_the_results": {"notes": ["Electrons: 9.85 mₑ along b, 18.5 along a and 150 along c, with a harmonic mean of 18.5. Their density-of-states mass, with all bands and valleys, is 13.1 mₑ. Two bands of one spin meet at the edge.", "The gap of these bands, 1.61 eV, is well under HSE06's, 3.78, but HSE06 can overstate the gaps of such compounds, so either may be the nearer.", "The magnetic cell is twice as large as the crystal's primitive cell. That folds the bands, so the next band can be the same one, brought from another wavevector.", "A check of the slopes at some points suggests that the interpolation makes the holes about 7% too light.", "The remaining notes are on the crystal's structure and ground state.", "Without a U, the gap in r²SCAN of a compound with moments on an open d shell can be several times too narrow."]}, "run_times": {"this_property": ["r²SCAN single point with band energies, 11 runs (72 atoms, 48 k-points, spin-polarised): from 75 s (bands at 2 k-points) to 6.0 min (bands at 104 k-points) on 16 vCPUs (AMD EPYC), summing to 48 min.", "BoltzTraP2, band interpolation and Boltzmann transport (72 atoms, 30 bands, 216 irreducible k-points): 6 s on 4 vCPUs (AMD EPYC).", "Together these used 13 vCPU-hours."]}}